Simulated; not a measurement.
{"formula": "AgHg2AlS4", "space_group": "I-42m", "property": "point defect", "of": {"defect": "Ag vacancy"}, "method": {"name": "DD-RSH-CAM supercell at one k-point, with the atoms held where r²SCAN left them after a search in PBEsol, and corrected for its size", "program": "VASP 6.6.1, with our DFT code for the band gap and the permittivities, and pydefect 0.10.1 for the correction", "known_error": "This sort of defect wasn't checked systematically, but donors' levels deeper than 0.1 eV were 0.4 eV from measured ones on average, and anion vacancies' 0.2 eV."}, "notes": ["Charges from +1 to −1 were calculated, in a supercell of 48 atoms whose images lie 10.8 Å apart. There, at one mean-value k-point, away from Γ, VASP relaxed eight defect structures with PBEsol, and then, with r²SCAN, the best at each charge that the defect held. A relaxation stops, often at its first step in the second functional, once it is predicted to gain under 4 meV more in the first or 8 meV in the second, and that gain is counted. One that runs out of steps may have up to 50 meV left. The size correction (after Kumagai and Oba) uses a static permittivity of 12.3 to 17.8 by axis.", "Only the nearest neighbours are listed, so longer bonds may be left out.", "The remaining notes are on the crystal's structure and ground state.", "r²SCAN puts Cu's and Ag's filled d levels too high, so such a compound's gap is typically 0.6 to 1.1 eV too narrow, and can close."], "caution": "Some of these results are doubtful; see the notes after them.", "values": {"host_band_gap_eV": 1.99, "stable_charges": [1, -1], "further_charges_may_be_stable": true, "transition_levels": [{"charges": "+1/-1", "above_valence_band_eV": 0.69, "below_conduction_band_eV": 1.3}]}, "structure": {"cell": {"a": 5.837, "c": 11.056}, "sites": [["Ag", "2a", 0, 0, 0], ["Hg", "4d", 0, 0.5, 0.25], ["Al", "2b", 0, 0, 0.5], ["S", "8i", 0.2283, 0.2283, 0.3865]], "relaxed_in": "r²SCAN", "starting_structure": "a calculated one, made by putting other elements into a structure from the Materials Project or the Crystallography Open Database and relaxing it with the learned potential PET-OMat"}, "ground_state": {"method": "r²SCAN", "program": "our DFT code", "energy_above_hull_meV_per_atom": 22, "magnetic_order": "none"}, "notes_on_the_results": {"notes": ["VASP then ran DD-RSH-CAM on two of the defect's structures and on the perfect cell, with the atoms held. Those are the states that were stable in r²SCAN or might become so, and the hybrid hasn't tested any other charge. The valence-band top is the perfect cell's highest level, moved by r²SCAN's step from its k-point to the true top, and the gap of 2.0 eV is DD-RSH-CAM's by our DFT code. These values leave out spin–orbit coupling, which narrows the ground state's gap by 0.03 eV. DD-RSH-CAM's share of exact exchange falls from 100% at short range to 14% at long range, which is the inverse of the crystal's electronic permittivity, and is half way between at 0.4 Å.", "As the Fermi level rises through the gap, the defect's charge goes from +1 to −1. (+1/−1) lies 0.69 eV above the valence-band top and 1.30 eV below the conduction-band bottom. It takes more than one electron at once (negative U), and there the charge 0 lies 0.63 eV higher by a hydrogen-like estimate.", "Counting from the valence-band top, the study from r²SCAN's energies, in HSE06's gap of 1.6 eV, has (+1/−1) at 0.35 eV. That puts (+1/−1) 1.22 eV below HSE06's conduction-band bottom.", "At a charge of −1, its 4 nearest S (at first 2.57 Å away) move about 0.15 Å inwards. At a charge of +1, one S atom nearby moves 1.0 Å, and then has 1 S at 2.11 Å and 1 Al at 2.37 Å, while one other S atom moves 0.9 Å.", "The study in r²SCAN has these doubts, which the hybrid hasn't tested. With the Fermi level at the valence-band top, Hg on Ag's site and a distant vacancy of Hg together cost 0.6 eV less, so there this vacancy may turn into such a pair."]}, "run_times": {"this_property": ["Our DFT code, r²SCAN DFPT permittivity and Born charges with their ground state (8 atoms, 147 k-points, 8×8×8 k-mesh for the density and further k-points of its own for the field's response): 31 s on 16 vCPUs (AMD EPYC).", "Our DFT code, RPA@r²SCAN dielectric matrix at one q-point with its ground state (8 atoms, 4 k-points, 786 empty bands, 150 eV screening cutoff): 12 s on 16 vCPUs (AMD EPYC).", "Our DFT code, DD-RSH-CAM single point (8 atoms, 75 k-points): 35 s on 16 vCPUs (AMD EPYC).", "Our DFT code, DD-RSH-CAM's screened stand-in single point with band energies (8 atoms, 75 k-points, bands at 2 k-points): 53 s on 16 vCPUs (AMD EPYC).", "Our DFT code, HSE06 single point with band energies (8 atoms, 75 k-points, bands at 2 k-points): 39 s on 16 vCPUs (AMD EPYC).", "Our DFT code, r²SCAN single point with band energies (8 atoms, 5×5×5 k-mesh, bands at 4 k-points): 10 s on 4 vCPUs (AMD EPYC).", "Our DFT code, r²SCAN DFPT Γ-point phonons, permittivity and Born charges with their ground state (8 atoms, 147 k-points, 8×8×8 k-mesh for the density and further k-points of its own for the field's response): 38 s on 16 vCPUs (AMD EPYC).", "Our DFT code, r²SCAN DFPT Γ-point phonons with their ground state (8 atoms, 432 k-points): 45 s on 16 vCPUs (AMD EPYC).", "pydefect, finite-size charge corrections, 9 runs: 2 to 5 s each on 4 vCPUs, summing to 22 s.", "Its runs, timed or not, include those on the perfect crystal, and the semilocal search for the defect's structures."]}}